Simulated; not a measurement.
{"formula": "Sr2YNbO6", "space_group": "C2/m", "property": "band gap under pressure", "method": {"name": "r²SCAN, from cells of slightly less and more volume with the shape and atoms relaxed, at 0 K", "program": "dft", "known_error": "In our tests of r²SCAN on nine mostly stiff crystals without moments, the gap's dE/d ln V was on average 1.0 eV from the measured one and its dE/dP 7 meV per GPa, though a soft crystal's error per GPa can be many times that."}, "notes": ["The remaining notes are on the crystal's structure and ground state.", "In a wide-gap oxide of Ti, V, Nb, Ta, Mo or W, the gap in r²SCAN is typically 0 to 15% below the measured edge of absorption, by our tests."], "caution": "Some of these results are doubtful; see the notes after them.", "structure": {"cell": {"a": 10.048, "b": 5.847, "c": 5.879, "beta": 125.05}, "sites": [["Sr", "4i", 0.2481, 0, 0.7348], ["Y", "2a", 0, 0, 0], ["Nb", "2d", 0, 0.5, 0.5], ["O", "4i", 0.2665, 0, 0.1773], ["O", "8j", 0.0499, 0.2616, 0.3163]], "relaxed_in": "r²SCAN", "starting_structure": "a calculated one from the Alexandria database"}, "values": {"gap_slope_with_pressure_meV_per_GPa": null, "gap_slope_with_log_volume_eV": null, "least_direct_gap_slope_with_log_volume_eV": -3.03, "hydrostatic_bulk_modulus_GPa": 147}, "ground_state": {"method": "r²SCAN", "program": "dft", "energy_above_hull_meV_per_atom": 8, "band_gap_eV": 3.81, "magnetic_order": "none"}, "notes_on_the_results": {"notes": ["With 2% less and more volume (steps of 0.02 in ln V), and the shape and atoms relaxed, the pressure changes by +3.06 and −2.81 GPa, which is a bulk modulus of 147 GPa. Each 1% of volume changes a by 0.34%, b by 0.38% and c by 0.25%, and the angles too.", "The r²SCAN gap changes by +46 meV when squeezed and by −55 meV when stretched. Those make no single slope, as the top of the valence bands moves to another k-point when squeezed. The squeezed side alone gives a dE/d ln V of −2.31 eV and the stretched side −2.73, and neither counts as a result.", "The least direct gap changes by +61 meV when squeezed and by −60 meV when stretched, so its dE/d ln V is −3.03 eV and its dE/dP is 20.6 meV per GPa.", "The remaining notes are on the crystal's structure and ground state.", "The crystal lies 8 meV per atom above another structure of this formula, a measured one (COD 2100265) in space group P2_1/c."]}, "run_times": {"this_property": ["r²SCAN relaxation in a fixed cell, 7 runs (10 atoms, 300 k-points): from 8 s (1 step) to 14 s (4 steps) on 16 vCPUs (AMD EPYC), summing to 80 s.", "r²SCAN single point with band energies, 3 runs (10 atoms, 4×4×4 k-mesh, bands at 73 k-points): 12 to 15 s each on 4 vCPUs (AMD EPYC), summing to 40 s.", "Together these used 24 vCPU-minutes."]}}